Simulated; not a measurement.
{"formula": "BaP4Te2", "space_group": "Pnma", "property": "surface energy and band edges", "of": {"face": "(1 0 1)", "termination": "half a plane of Te, with Ba at 0.38 Å beneath it as cut"}, "method": {"name": "r²SCAN+rVV10 on a slab, with HSE06 for the band edges that are marked so", "program": "dft", "known_error": "In our tests on ten faces, ionisation energies were on average 0.4 eV off in HSE06 and 0.8 in r²SCAN, and up to 1.1 and 1.7 too low (MgO), and seven faces' affinities 0.3 and 0.4 eV off on average, and up to 0.9 and 1.2; the surface energy is untested."}, "notes": ["The band edges are the crystal's own, and leave out the face's states in the gap.", "The cut leaves half of one plane on each side, and a face that ends in a whole plane can have very different values.", "The cut breaks 6.8 Ba–Te (3.74 to 3.85 Å), 5.1 Ba–P (3.27 to 3.42 Å) and 1.7 P–Te (2.47 Å) bonds per nm², for the two new faces together.", "The slab is bare and stoichiometric. A learned potential (PET-OMat) chose its cut and starting positions, from which r²SCAN+rVV10 relaxed it, with its middle held. A reconstruction may have been missed.", "The values leave out spin–orbit coupling.", "The remaining notes are on the crystal's structure and ground state.", "The gap in r²SCAN+rVV10 is typically 20 to 30% too narrow, by our tests."], "caution": "Some of these results are doubtful; see the notes after them.", "values": {"surface_energy_J_per_m2": 0.45, "ionisation_energy_eV": 4.54, "electron_affinity_eV": 3.23, "ionisation_energy_hse06_eV": 4.72, "electron_affinity_hse06_eV": 3.02, "gap_at_face_eV": 1.15, "empty_surface_states_below_conduction_bottom_eV": 0.16, "tensile_surface_stress_averaged_over_directions_N_per_m": 0.5, "outer_atoms_move_out_from_slab_middle_A": {"Te": -0.4}}, "structure": {"cell": {"a": 16.564, "b": 6.498, "c": 7.095}, "sites": [["Ba", "4c", 0.1621, 0.25, 0.1003], ["P", "4c", 0.0967, 0.25, 0.6659], ["P", "4c", 0.3785, 0.25, 0.1206], ["P", "8d", 0.0651, 0.0063, 0.4619], ["Te", "4c", 0.2473, 0.25, 0.5952], ["Te", "4c", 0.4373, 0.25, 0.4404]], "relaxed_in": "r²SCAN+rVV10", "starting_structure": "a measured one from the Crystallography Open Database", "slab": {"atoms": 84, "thickness_A": 19.6, "surface_cell": {"a": 6.5, "b": 18.02, "gamma": 90.0}}}, "ground_state": {"method": "r²SCAN+rVV10", "program": "dft", "energy_above_hull_meV_per_atom": 0, "magnetic_order": "none"}, "notes_on_the_results": {"notes": ["Relaxing forms new P–Te bonds of 2.47 Å in place of severed ones.", "It moves Te atoms by up to 1.1 Å, so the values are of a face that has rearranged, and may no longer end as it was cut.", "Another cut of this face gives 0.41 J/m²."]}, "run_times": {"this_property": ["The learned potential PET-OMat, first guess at the structure, which DFT may not use (28 atoms): 14 s on 4 vCPUs (Intel Xeon).", "The learned potential PET-OMat, screening and relaxations of candidate slabs, 3 runs (at most 128 atoms): from 49 s (1 face) to 6.4 min (14 faces) on 16 vCPUs (AMD EPYC), summing to 8.8 min.", "r²SCAN+rVV10 relaxation in a fixed cell, 10 runs (cell with vacuum): from 36 s (28 atoms, 9 k-points, 7 steps) to 91 s (84 atoms, 3 k-points, 7 steps) on 16 vCPUs (AMD EPYC), summing to 10 min.", "r²SCAN+rVV10 single point, 16 runs: from 14 s (28 atoms, 32 k-points) to 99 s (84 atoms, 8 k-points, cell with vacuum) on 16 vCPUs (AMD EPYC), summing to 12 min.", "r²SCAN+rVV10 single point, 2 runs (28 atoms): 26 s (4 k-points, cell with vacuum) and 39 s (24 k-points) on 4 vCPUs (AMD EPYC).", "r²SCAN+rVV10 single point with band energies, 6 runs: from 16 s (28 atoms, 30 k-points, bands at 1 k-point) to 4.0 min (84 atoms, 8 k-points, bands at 14 k-points, cell with vacuum) on 16 vCPUs (AMD EPYC), summing to 13 min.", "r²SCAN+rVV10 single point with band energies (28 atoms, 12 k-points, bands at 1 k-point): 26 s on 4 vCPUs (AMD EPYC).", "HSE06 single point with band energies (28 atoms, 18 k-points, bands at 3 k-points): 44 s on 32 vCPUs (AMD EPYC).", "HSE06 single point, 2 runs (56 atoms, 2 k-points, cell with vacuum): 22 to 38 min each on 32 vCPUs (AMD EPYC).", "HSE06 single point, 3 runs (cell with vacuum): from 6.3 min (28 atoms, 4 k-points) to 18 min (56 atoms, 2 k-points) on 16 vCPUs (AMD EPYC), summing to 40 min.", "Together these used 55 vCPU-hours.", "These runs were for 5 cuts of its faces together."]}}